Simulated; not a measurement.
{"formula": "CaNiSi4O10", "space_group": "P2", "property": "magnetic ground state among collinear orders", "method": {"name": "r²SCAN+U (U = 2.4 eV on Ni)", "program": "dft", "known_error": "On oxides and halides with a U in our tests, it told rightly whether a magnet has a net moment or is an antiferromagnet in 158 of 184, missed measured ordered moments by 0.3 μB on average, and gave an order to 10 of 11 that really have none. Its competing phases and elements may have used any of our builds. Put on one zero, their energies agreed within 0.13 meV per atom in nine of ten, but about one magnetic run in fifty ended in another state."}, "notes": ["The moments are spins alone, and a site's is that within a sphere whose radius is about 0.4 of its atom's shortest bond.", "A label such as Ni1 counts that element's sites, in the structure's order.", "In our tests on oxides of divalent Mn or Ni, the gap in r²SCAN with a U was mostly too narrow, by up to 1.8 eV.", "With a U, an order of the d orbitals can distort a crystal far more than it really does."], "caution": "Some of these results are doubtful; see the notes after them.", "values": {"magnetic_order": "ferromagnetic", "kind_of_order_is_decided_in_this_method": false, "net_moment_μB_per_formula_unit": 2.0, "magnetisation_T": 0.11, "site_moments_μB": {"Ni1": 1.7, "Ni4": 1.7, "Ni3": 1.7, "Ni2": 1.7, "O4": 0.03, "O18": 0.05, "O9": 0.05, "O11": 0.03, "O17": 0.03, "O3": 0.03, "O12": 0.05, "O8": 0.05}}, "structure": {"cell": {"a": 7.341, "b": 15.121, "c": 7.352, "beta": 90.2}, "sites": [["Ca", "1a", 0, 0, 0], ["Ca", "1a", 0, 0.4984, 0], ["Ca", "1d", 0.5, 0.0021, 0.5], ["Ca", "1d", 0.5, 0.5027, 0.5], ["Ni", "1b", 0, 0.0783, 0.5], ["Ni", "1b", 0, 0.5798, 0.5], ["Ni", "1c", 0.5, 0.4232, 0], ["Ni", "1c", 0.5, 0.9227, 0], ["Si", "2e", 0.1743, 0.3509, 0.7442], ["Si", "2e", 0.175, 0.8546, 0.2513], ["Si", "2e", 0.247, 0.8534, 0.6744], ["Si", "2e", 0.25, 0.1451, 0.8242], ["Si", "2e", 0.2508, 0.3566, 0.3243], ["Si", "2e", 0.2528, 0.648, 0.1748], ["Si", "2e", 0.3256, 0.1507, 0.2448], ["Si", "2e", 0.3258, 0.6476, 0.7513], ["O", "2e", 0.0433, 0.3747, 0.2534], ["O", "2e", 0.0445, 0.8737, 0.7531], ["O", "2e", 0.101, 0.583, 0.2505], ["O", "2e", 0.1072, 0.0759, 0.7458], ["O", "2e", 0.2016, 0.2465, 0.7775], ["O", "2e", 0.2123, 0.7518, 0.2068], ["O", "2e", 0.2407, 0.1294, 0.0446], ["O", "2e", 0.2434, 0.5818, 0.6033], ["O", "2e", 0.2454, 0.0892, 0.401], ["O", "2e", 0.2488, 0.876, 0.4564], ["O", "2e", 0.2532, 0.9218, 0.105], ["O", "2e", 0.2552, 0.4124, 0.9007], ["O", "2e", 0.2557, 0.3745, 0.5442], ["O", "2e", 0.2558, 0.6264, 0.9564], ["O", "2e", 0.288, 0.75, 0.7059], ["O", "2e", 0.3028, 0.255, 0.2824], ["O", "2e", 0.3938, 0.4255, 0.2464], ["O", "2e", 0.4004, 0.9169, 0.7546], ["O", "2e", 0.4552, 0.6277, 0.2573], ["O", "2e", 0.4576, 0.1249, 0.7573]], "relaxed_in": "r²SCAN+U (U = 2.4 eV on Ni)", "starting_structure": "a calculated one from the Alexandria database"}, "ground_state": {"method": "r²SCAN+U", "program": "dft", "energy_above_hull_meV_per_atom": 59}, "notes_on_the_results": {"notes": ["The lowest orders that were compared lie within 1 meV per magnetic atom of each other, so in this method the crystal would order only below about 10 K, if at all, unless other pairs of spins couple more strongly.", "The crystal's structure is within 0.1 Å of space group P2_12_12.", "The crystal's relaxation began in space group P4/ncc with 64 atoms in the primitive cell, and didn't keep that symmetry.", "The magnetic order is undecided, since the lowest states are too close to rank with confidence. One of them has opposed spins and no net moment, and the values are for another.", "This is the lowest state found from 35 collinear starts. With the full k-points, and relaxed only where that promised a gain, the best other state, in which the share of pairs that are opposed is none of Ni1–Ni4 at 5.70 Å, none of Ni2–Ni3 at 5.70 Å, all of Ni1–Ni4 at 5.71 Å, half of Ni2–Ni4 at 7.34 Å and half of Ni1–Ni3 at 7.36 Å, lies within 0.1 meV per Ni of it.", "The electrons with a U may settle in several states, and this is the lowest that a search found in this cell. The orbitals with a U have less symmetry than the starting structure, and the atoms were free to follow."]}}